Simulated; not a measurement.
{"formula": "Ba2Au4GeSb3", "space_group": "P-4m2", "property": "relaxed structure and formation energy", "method": {"name": "r²SCAN+rVV10", "program": "dft"}, "notes": ["A learned potential took the relaxation's first steps, and DFT finished it. No distortion of lower symmetry was looked for, except any that an order of spins or orbitals brings, so the crystal may be unstable against one.", "The values with spin–orbit coupling rest on a further run, with no atom moved. All the others leave it out.", "The hull is built from a list of measured and predicted phases of these elements, in the same method. Most of those were relaxed by a learned potential and then loosely by DFT, which in a few left the potential's cell as it was.", "In our tests the cohesive energies of 22 transition metals missed by 0.4 eV per atom on average, and a compound carries its elements' errors in proportion.", "The states at the Fermi level are averaged over about 0.1 eV.", "A label such as Au1 counts that element's sites, in the structure's order.", "Our list of phases has no other structure of this formula, so none was compared."], "structure": {"cell": {"a": 4.829, "c": 10.867}, "sites": [["Ba", "2g", 0, 0.5, 0.248], ["Au", "1a", 0, 0, 0], ["Au", "1b", 0.5, 0.5, 0], ["Au", "2g", 0, 0.5, 0.6181], ["Ge", "1c", 0.5, 0.5, 0.5], ["Sb", "1d", 0, 0, 0.5], ["Sb", "2g", 0, 0.5, 0.8694]], "relaxed_in": "r²SCAN+rVV10", "before_relaxation": {"source": "a calculated one from the Alexandria database", "space_group": "P-4m2", "cell": {"a": 4.87, "c": 11.181}, "sites": [["Ba", "2g", 0, 0.5, 0.2475], ["Au", "1a", 0, 0, 0], ["Au", "1b", 0.5, 0.5, 0], ["Au", "2g", 0, 0.5, 0.6209], ["Ge", "1c", 0.5, 0.5, 0.5], ["Sb", "1d", 0, 0, 0.5], ["Sb", "2g", 0, 0.5, 0.869]]}}, "values": {"formation_energy_eV_per_atom": -0.637, "energy_above_hull_meV_per_atom": 15, "cohesive_energy_eV_per_atom": 3.85, "band_gap_eV": 0.0, "states_at_fermi_level_per_eV_per_atom": 0.31, "unenhanced_sommerfeld_coefficient_mJ_per_K2_per_mol_of_atoms": 0.73, "density_g_per_cm3": 9.83, "volume_Å3_per_atom": 25.34, "magnetic_order": "none", "formation_energy_with_spin_orbit_eV_per_atom": -0.643, "band_gap_with_spin_orbit_eV": 0.0, "states_at_fermi_level_with_spin_orbit_per_eV_per_atom": 0.33, "dimensions_of_bonding": 3, "is_polar": false, "nearest_neighbours_Å": {"Au–Ge": 2.73, "Au–Sb": 2.73, "Ba–Au": 3.62}, "neighbours": {"Ba": "8 Au (4 at 3.62 and 4 at 3.71 Å), 6 Sb (4 at 3.64 and 2 at 3.65 Å) and 2 Ge at 3.65 Å [1 more Sb at 4.11 Å]", "Au1 and Au2": "4 Sb at 2.80 Å, 4 Au at 3.41 Å and 4 Ba at 3.62 Å", "Au3": "3 Sb at 2.73 Å, 2 Ge at 2.73 Å and 4 Ba at 3.71 Å", "Ge": "4 Au at 2.73 Å, 4 Sb at 3.41 Å and 4 Ba at 3.65 Å", "Sb1": "4 Au at 2.73 Å, 4 Ge at 3.41 Å and 4 Ba at 3.65 Å", "Sb2": "5 Au (1 at 2.73 and 4 at 2.80 Å) and 4 Ba at 3.64 Å [1 more Ba at 4.11 Å]"}, "lowest_mixture_of_other_formulas": [{"formula": "BaAu2Sb2", "space_group": "P2_1/m", "share_of_atoms": 0.5, "formation_energy_eV_per_atom": -0.668, "structure_is_from": "the Materials Project"}, {"formula": "BaAuSb", "space_group": "P6_3/mmc", "share_of_atoms": 0.3, "formation_energy_eV_per_atom": -1.061, "structure_is_from": "the Materials Project"}, {"formula": "Au", "share_of_atoms": 0.1}, {"formula": "Ge", "share_of_atoms": 0.1}], "energy_above_that_mixture_meV_per_atom": 15}, "notes_on_the_results": {"notes": ["The formation energy is relative to bcc Ba, fcc Au, diamond Ge and rhombohedral Sb.", "No lower state came from starting with parallel spins."], "on_the_method": {"known_error": "On compounds with a large volume per atom in our tests, it missed measured formation enthalpies by 0.06 eV per atom and volumes by 1.7% on average. Its competing phases and elements may have used any of our builds. Put on one zero, their energies agreed within 0.13 meV per atom in nine of ten, but about one magnetic run in fifty ended in another state."}}, "run_times": {"relaxation_and_ground_state": ["The learned potential PET-MAD, first guess at the structure, which DFT may not use (10 atoms): 13 s on 4 vCPUs (AMD EPYC).", "r²SCAN+rVV10 single point, 5 runs (10 atoms): from 16 s (32 k-points, spin-polarised) to 32 s (384 k-points) on 4 vCPUs (AMD EPYC), summing to 1.9 min.", "r²SCAN+rVV10 relaxation (10 atoms, 144 k-points, 5 steps): 14 s on 16 vCPUs (AMD EPYC).", "r²SCAN+rVV10 single point with band energies (10 atoms, 192 k-points, bands at 101 k-points): 18 s on 16 vCPUs (AMD EPYC).", "r²SCAN+rVV10 single point with density of states (10 atoms, 72 k-points, 576-point k-mesh for the density of states): 13 s on 16 vCPUs (AMD EPYC).", "r²SCAN+rVV10+SOC single point with density of states (10 atoms, 72 k-points, 576-point k-mesh for the density of states): 34 s on 16 vCPUs (AMD EPYC).", "Together these used 30 vCPU-minutes."]}}